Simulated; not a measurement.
{"formula": "Au3Se5", "space_group": "P1", "property": "band gap", "method": {"name": "HSE06, without phonons or spin–orbit coupling, but for the values that name the coupling", "program": "dft", "known_error": "In our tests on 27 semiconductors to which it gave under 1 eV, HSE06 missed the measured gap by 0.2 eV on average."}, "notes": ["HSE06's band edges were sought on its k-mesh, at points where the ground state's bands lie at or near their edges, and where its own levels pointed to a narrower gap. So a place that symmetry doesn't fix is usually taken from those bands, and is only rough.", "The change that spin–orbit coupling makes to the gap is from HSE06 made self-consistent with it.", "Coordinates of k are in the reciprocal axes of the conventional cell."], "caution": "The crystal's structure or ground state is in some doubt; see the notes after the results.", "structure": {"cell": {"a": 6.465, "b": 7.498, "c": 9.003, "alpha": 77.94, "beta": 80.15, "gamma": 72.1}, "sites": [["Au", "1a", 0, 0, 0], ["Au", "1a", 0.005, 0.5016, 1.003], ["Au", "1a", 0.4512, 0.2067, 0.7273], ["Au", "1a", 0.7928, 0.3488, 0.7398], ["Au", "1a", 0.6776, 0.7802, 0.3184], ["Au", "1a", 0.9017, 0.881, 0.591], ["Se", "1a", 0.0872, 0.5322, 0.6009], ["Se", "1a", 0.0687, 0.5778, 0.3359], ["Se", "1a", 0.2714, 0.6919, -0.0412], ["Se", "1a", 0.2687, 0.1799, 0.9859], ["Se", "1a", 0.2309, -0.0077, 0.5903], ["Se", "1a", 0.3184, 0.0368, 0.3202], ["Se", "1a", 0.7242, 0.2278, 0.5062], ["Se", "1a", 0.585, 0.7344, 0.6033], ["Se", "1a", 0.7308, 0.8136, 0.0339], ["Se", "1a", 0.7328, 0.319, 0.0274]], "relaxed_in": "r²SCAN+rVV10", "starting_structure": "a calculated one from the Alexandria database"}, "values": {"band_gap_eV": 0.29, "gap_type": "indirect", "valence_top_at": "near k = (−0.19, 0.14, 0.41)", "conduction_bottom_at": "near k = (0.34, 0.44, 0.28)", "least_direct_gap_eV": 0.7, "least_direct_gap_at": "near k = (0.23, 0.49, 0.53)", "band_gap_with_spin_orbit_eV": 0.28, "least_direct_gap_with_spin_orbit_eV": 0.64}, "ground_state": {"method": "r²SCAN+rVV10", "program": "dft", "energy_above_hull_meV_per_atom": 104, "band_gap_eV": 0.0, "band_gap_with_spin_orbit_eV": 0.0, "magnetic_order": "none"}, "notes_on_the_results": {"notes": ["The remaining notes are on the crystal's structure and ground state.", "The crystal's relaxation moved far from the starting structure.", "The ground state's bands, in r²SCAN+rVV10, touch or overlap only slightly, and that functional can close a real gap."]}, "run_times": {"this_property": ["HSE06 single point with band energies, 4 runs (16 atoms, 40 k-points): from 1.8 min (bands at 9 k-points) to 2.3 min (bands at 14 k-points) on 32 vCPUs (Intel Xeon), summing to 7.9 min.", "HSE06 single point with band energies, 8 runs (16 atoms): from 42 s (12 k-points, bands at 14 k-points) to 4.1 min (24 k-points, bands at 15 k-points) on 16 vCPUs, summing to 20 min.", "HSE06+SOC single point with band energies, 3 runs (16 atoms, 24 k-points): from 14 min (bands at 3 k-points) to 30 min (bands at 15 k-points) on 16 vCPUs (Intel Xeon), summing to 71 min.", "Together these used 28 vCPU-hours."]}}